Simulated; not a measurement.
{"formula": "Ca2NF", "space_group": "Fd-3m", "property": "band gap", "method": {"name": "HSE06, without phonons or spin–orbit coupling, but for the values that name the coupling", "program": "dft", "known_error": "In our tests on 150 semiconductors to which it gave 1 to 4 eV, HSE06 missed the measured gap by 0.3 eV on average, and was up to about 1 eV too narrow in ionic ones."}, "values": {"band_gap_eV": 3.0, "gap_type": "direct", "valence_top_at": "Γ", "conduction_bottom_at": "Γ", "least_direct_gap_eV": 3.0, "band_gap_with_spin_orbit_eV": 3.0}, "structure": {"origin_choice": 2, "cell": {"a": 9.93}, "sites": [["Ca", "32e", 0.2396, 0.2396, 0.2396], ["N", "16c", 0, 0, 0], ["F", "16d", 0.5, 0.5, 0.5]], "relaxed_in": "r²SCAN", "starting_structure": "a calculated one from the Open Quantum Materials Database"}, "ground_state": {"method": "r²SCAN", "program": "dft", "energy_above_hull_meV_per_atom": 0, "band_gap_eV": 2.28, "magnetic_order": "none"}, "notes_on_the_results": {"notes": ["The valence bands are as high at L, to within 0.01 eV.", "Spin–orbit coupling doesn't change the gap in r²SCAN on this structure, and so is taken not to change HSE06's."]}, "run_times": {"this_property": ["HSE06 single point (16 atoms, 4×4×4 k-mesh): 18 s on 16 vCPUs (Intel Xeon).", "r²SCAN+SOC single point with band energies (16 atoms, 4×4×4 k-mesh, with a search for the band edges): 88 s on 16 vCPUs (Intel Xeon).", "Together these used 28 vCPU-minutes.", "Of these, the runs added for a study of the band edges with spin–orbit coupling used 23 vCPU-minutes."]}}